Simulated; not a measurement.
{"formula": "BaRuO3", "space_group": "Pm-3m", "property": "optical response and colour of a metal", "method": {"name": "r²SCAN", "program": "dft", "known_error": "In our tests on 21 metals, its reflectance near 633 nm missed the measured one by 4 percentage points in the median, but by 19 to 28 in copper, TiN and AuAl₂, and in an earlier test by 38 in VN."}, "notes": ["The spectrum is that of independent particles, without local fields or spin–orbit coupling. The free electrons' damping isn't calculated, but taken as 0.1 eV. The transitions between bands are smeared by 0.1 eV, and their lifetimes, which would smooth peaks and dips, are left out.", "A reflectance is a flat surface's at normal incidence, and the colour is that of its mirror reflection in daylight. They and ε are means over polarisations. The film is free-standing and has that mean ε, and the sunlight is AM1.5G. The sphere is far smaller than the wavelength, and a value for a range is a mean over photon energy. The dip is the lowest clear local minimum from 390 to 750 nm, and its place is only rough.", "These are the figures of the magnetic order that is given, and can change much with that order. The plasma energy and colour can be far off if the moments are false.", "The lowest plasmon is taken as the first energy at which ε₁ rises through zero with an ε₂ under 2, or under 5 if that zero is sharp. The strongest peak of energy loss can lie far higher.", "The remaining notes are on the crystal's structure and ground state.", "Without a U, r²SCAN can turn an insulating oxide or halide with moments into a metal.", "r²SCAN can give a metal moments that are too large, or that the real one lacks, and can choose the wrong order."], "caution": "The crystal's structure or ground state is in some doubt; see the notes after the results.", "structure": {"cell": {"a": 4.02}, "sites": [["Ba", "1a", 0, 0, 0], ["Ru", "1b", 0.5, 0.5, 0.5], ["O", "3c", 0, 0.5, 0.5]], "relaxed_in": "r²SCAN", "starting_structure": "a calculated one from the Open Quantum Materials Database"}, "values": {"unscreened_plasma_energy_of_free_electrons_eV": 4.24, "lowest_plasmon_eV": 1.63, "interband_onset_eV": null, "width_of_clear_window_above_plasmon_eV": 0.24, "reflectance_percent": {"450 nm": 24, "550 nm": 14, "633 nm": 9, "650 nm": 8}, "permittivity_at_633_nm": {"ε1": 2.7, "ε2": 1.4}, "dip_in_reflectance": {"wavelength_nm": 700, "reflectance_percent": 6}, "interband_ε2": {"0.5 eV": 3.8, "0.75 eV": 2.0, "1 eV": 1.2, "1.25 eV": 0.79, "1.5 eV": 0.69, "2 eV": 1.2, "3 eV": 6.6, "5 eV": 4.5}, "colour_CIELAB": {"L*": 44, "a*": 0, "b*": -20, "C*": 20}, "sunlight_absorbed_by_an_opaque_piece_percent": 57, "daylight_through_a_10_nm_film_percent": 80, "absorption_of_a_small_sphere_in_water_um2_per_um3": {"400 to 700 nm": 9.6, "700 to 1350 nm": 29}, "mean_interband_ε2_from_800_to_2500_nm": 1.5}, "ground_state": {"method": "r²SCAN", "program": "dft", "energy_above_hull_meV_per_atom": 32, "magnetic_order": "ferromagnetic"}, "notes_on_the_results": {"notes": ["With the transitions between bands, the lowest plasmon lies at 1.63 eV, where the mean ε₁ rises through zero and ε₂, with the free electrons' part, is 1.1.", "Up to 8 eV, the mean ε₂ of the transitions between bands has local peaks of 6.9 at 3.2 eV and 5.1 at 5.4 eV. It is already over 1 at 0.3 eV, the lowest energy that is looked at, so no onset is given. But it falls under 1 higher up. Counting only energies below 5 eV, it stays there longest from 1.10 eV, and that stretch ends at 1.87 eV. It stays under 1 from the plasmon up to 1.87 eV, which is a clear window of 0.24 eV.", "Between 0.5 and 5 eV, a small sphere of it in water absorbs with its most prominent peak at 1.37 eV, where its cross-section for each volume is 104 μm² per μm³ and ε is −3.4 + 1.4i. The sphere's plasmon needs ε₁ near −3.5 and a small ε₂.", "The remaining notes are on the crystal's structure and ground state.", "The crystal's relaxation began in space group Pnma with 20 atoms in the primitive cell, and ended within 0.03 Å of the higher symmetry of space group Pm-3m.", "The crystal lies 32 meV per atom above another structure of this formula, one from the Materials Project in space group P6_3/mmc.", "The ground state leaves out spin–orbit coupling, which is strong on Ru, and can change or remove the moments, and with them the order and any gap."]}, "run_times": {"this_property": ["r²SCAN single point with independent-particle optics (5 atoms, 1,296 k-points, 648-point k-mesh for the optics, 57 bands, k·p interpolation between the k-points, spin-polarised): 54 s on 4 vCPUs (AMD EPYC)."]}}